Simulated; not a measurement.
{"formula": "Ag3Zn2Al", "space_group": "Cmmm", "property": "electric field gradients and quadrupole couplings", "method": {"name": "r²SCAN", "program": "dft", "known_error": "In our tests on 74 crystals, 83 quadrupole couplings of various elements lay typically 10% from the measured ones, and within 25% four times in five, though small ones can be far off."}, "caution": "Some of these results are doubtful; see the notes after them.", "values": {"sites": null}, "structure": {"cell": {"a": 4.407, "b": 13.229, "c": 6.448}, "sites": [["Ag", "4k", 0, 0, 0.2505], ["Ag", "8n", 0, 0.3334, 0.2466], ["Zn", "2b", 0.5, 0, 0], ["Zn", "2c", 0.5, 0, 0.5], ["Zn", "4i", 0, 0.1654, 0], ["Al", "4j", 0, 0.1674, 0.5]], "relaxed_in": "r²SCAN", "starting_structure": "a calculated one from the Alexandria database"}, "ground_state": {"method": "r²SCAN", "program": "dft", "energy_above_hull_meV_per_atom": 23, "magnetic_order": "none"}, "notes_on_the_results": {"notes": ["The gradients are for atoms at rest. Vzz is the tensor's principal value of largest size, in 10²¹ V/m², and η its asymmetry. C_Q is the size of eQVzz/h, for ²⁷Al, which has spin 5/2 and Q = +146.6 mb (Stone, IAEA, INDC(NDS)-0833, 2021). A site's number counts its element's sites in the structure's order. None is given as a value, since a gradient at Al didn't settle.", "The gradient at Al didn't settle, since its Vzz of about +0.12 changes by 0.05 on a coarser mesh of k-points.", "Vzz at other sites: Ag1 +0.89, Ag2 +0.79, Zn1 −0.55, Zn2 +0.50 (with η = 0.99, so of unsure sign), Zn3 +0.91. Vzz at Ag2 and Zn2 is unsure, since it changes much with the k-points.", "At another element's site that isn't called unsure, a coarser mesh of k-points may change the gradient by up to a quarter, or by 0.04 × 10²¹ V/m² where it is small."]}, "run_times": {"this_property": ["r²SCAN single point with electric field gradients, 2 runs (12 atoms): 12 s (1,050 k-points) and 16 s (480 k-points) on 16 vCPUs."]}}